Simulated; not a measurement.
{"formula": "Zn7Al3", "space_group": "C2/m", "property": "orbital make-up of the electronic states", "method": {"name": "r²SCAN, with Löwdin's projections of the states", "program": "our DFT code", "known_error": "In our tests on 61 crystals, our DFT code and VASP agreed within 0.05 eV on a centre and 1 point on a share nine times in ten, but another choice of orbitals often changes a share by 10 to 60% of itself, and typically moves a centre by 0.1 eV, or by 0.3 for an early metal's d and 0.7 for a metal's p."}, "notes": ["Our DFT code projects the states on free atoms' orbitals, made orthogonal by Löwdin's method, and our own script averages over energy, so counts and shares are approximate.", "A shell's centre is the mean energy of the middle 80% of its filled states, over all its element's atoms, and its marks are the means around their 10% and 90% points. Its count includes its share of the bonds, so a formally empty shell has one too.", "In our tests against measurement (in arXiv:1505.05245 and arXiv:2007.11150), r²SCAN put the d states of Zn and Cd 1.6 to 3.2 eV too high.", "Energies are from the Fermi level, and states are counted down to −17 eV. A shell may have gaps between its marks, so its centre is a mean and needn't be a level. Weight in a distant band can pull a mark far out, and the centre too.", "Densities of states are of both spins, and are converged to about 5%, except beside narrow peaks and in dips. Those at the Fermi level are averaged over about 0.1 eV, so beside a steep edge they take in its tail."], "caution": "Some of these results are doubtful; see the notes after them.", "structure": {"cell": {"a": 14.019, "b": 3.918, "c": 5.562, "beta": 101.65}, "sites": [["Zn", "2a", 0, 0, 0], ["Zn", "4i", 0.2003, 0, 0.6004], ["Zn", "4i", 0.4005, 0, 0.1994], ["Zn", "4i", 0.3998, 0, 0.6984], ["Al", "2c", 0, 0, 0.5], ["Al", "4i", 0.1984, 0, 0.1012]], "relaxed_in": "r²SCAN", "starting_structure": "a calculated one from the Alexandria database"}, "values": {"filled_shells": {"Zn 3d": {"electrons_per_atom": 10.0, "centre_eV": -7.93, "lower_mark_eV": -8.5, "upper_mark_eV": -7.4}, "Al 3p": {"electrons_per_atom": 3.1, "centre_eV": -4.33, "lower_mark_eV": -8.7, "upper_mark_eV": -0.9}}, "states_at_the_fermi_level_per_eV_per_atom": 0.28, "mean_states_per_eV_per_atom_in_ranges_from_the_fermi_level": {"−1.5 to 0 eV": 0.3, "−0.3 to 0 eV": 0.28, "0 to 0.3 eV": 0.28, "0 to 1.5 eV": 0.3}, "shares_at_the_fermi_level_percent": {"Al 3p": 34, "Zn 3d": 3, "the rest": 63}, "states_at_the_fermi_level_per_eV_per_atom_of_its_element": {"Zn 3d": 0.011, "Al 3p": 0.32}}, "ground_state": {"method": "r²SCAN", "program": "our DFT code", "energy_above_hull_meV_per_atom": 40, "magnetic_order": "none"}, "notes_on_the_results": {"notes": ["Within 1.5 eV of the Fermi level the density of states, per eV and atom and averaged over about 0.1 eV, is highest (0.33) at +1.35 eV. Within 1.5 eV of the Fermi level it is lowest (0.27) at +0.05 eV.", "The rest of the states lies in shells that aren't named, such as most elements' outer s, or in no orbital, as between the atoms. At the Fermi level it is so large that the named shells are a poor description. Most metals' empty p shells aren't projected on, so their neighbours' counts and shares take in part of that weight."]}, "run_times": {"this_property": ["Our DFT code, r²SCAN single point with density of states (10 atoms, 700 k-points, 3,468-point k-mesh for the density of states): 43 s on 16 vCPUs (AMD EPYC)."]}}